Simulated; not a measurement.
{"formula": "HgIn2Te4", "space_group": "I-42m", "property": "the electronic and static permittivities, Born charges and optical vibrations at Γ", "method": {"name": "the dielectric response, starting from the crystal as relaxed in revPBE", "program": "our DFT code", "run_in": "revPBE", "as_run": ["Our DFT code calculated the response to a field and the vibrations at Γ by perturbation theory in revPBE, for the relaxed crystal. The k-mesh may be coarse for the vibrations. It wasn't refined further, since a small error in their forces would change the static permittivity by under 4%."], "by_quantity": ["birefringence: revPBE, of the electrons alone, at long wavelengths; in size", "refractive index: revPBE, of the electrons alone, at long wavelengths"], "in_general": "Perturbation theory gives the electronic permittivity and, except in most magnets, the Born charges. Where it can't take the ground state's functional, another stands in. Harmonic vibrations give the ions' part. Against measurements, r²SCAN's electronic permittivity was typically 5% off (HSE06's 2%), at worst 31% high or 66% low, and the top frequency 3%. Across 120 crystals, r²SCAN's static permittivity was typically 4% off below 20, and 21% above. Our DFT code gives the electrons' response and force constants. A repeat uses VASP. Our own scripts take slopes where runs give only forces or Berry phases, impose symmetry and sum rules, find the modes, and apply Gonze and Lee's formulas.", "caveats": ["In our tests r²SCAN's ε∞ was 7% above measurement in GaAs, but 29% in Cu₂O, whose band edge has d states.", "Two orderings of Hg and In have been reported. This is the one in I-42m, and the one in I-4 is calculated apart."]}, "notes": ["Our DFT code calculated the response to a field and the vibrations at Γ by perturbation theory in revPBE, for the relaxed crystal. The k-mesh may be coarse for the vibrations. It wasn't refined further, since a small error in their forces would change the static permittivity by under 4%."], "caution": "Some of these results are doubtful; see the notes after them.", "values": {"electronic_permittivity": 10.77, "static_permittivity": 16.6, "refractive_index": 3.282, "birefringence": 0.058, "lowest_optical_vibration_at_Γ_in_cm⁻¹": 37, "highest_vibration_at_Γ_without_the_longitudinal_shift_in_cm⁻¹": 163, "highest_vibration_at_Γ_with_the_longitudinal_shift_in_cm⁻¹": 175}, "structure": {"cell": {"a": 6.405, "c": 13.232}, "sites": [["Hg", "2a", 0, 0, 0], ["In", "4d", 0, 0.5, 0.25], ["Te", "8i", 0.2737, 0.2737, 0.1171]], "relaxed_in": "revPBE", "starting_structure": "a guess, made by ordering Hg and In as in a defect stannite, in the cell of an entry of the Crystallography Open Database"}, "notes_on_the_results": {"notes": ["Electronic permittivity ε∞, with the ions held: 10.90 in the plane of a and b and 10.52 along c, with a mean of 10.77. Well below the gap and above the vibrations, the mean gives a refractive index of 3.282, and the birefringence is 0.058, with the lower index for a field along c. In revPBE, whose gaps are usually too narrow, the least direct gap is only 0.49 eV, so the index and the figures that follow from it may be too large. In our tests r²SCAN's ε∞ was 7% above measurement in GaAs, but 29% in Cu₂O, whose band edge has d states.", "Born charges in e, as means over directions: Hg +2.84 (principal values +2.66, +2.66 and +3.21), In +2.88, Te −2.15 (principal values −2.81, −2.44 and −1.20).", "Static permittivity, with the ions free and the cell held: 15.5 in the plane of a and b and 18.8 along c, with a mean of 16.6. Of the 5.80 that the ions add to the mean, 2.02 comes from the vibration at 44 cm⁻¹ (kinetic energy 65% Hg and 32% Te), 1.63 from that at 139 cm⁻¹ (51% In and 49% Te) and 1.19 from that at 103 cm⁻¹ (64% Te and 30% Hg). The polar vibrations' mean frequency, weighted by what each adds and taken over inverse squares, is 65 cm⁻¹.", "Optical vibrations at Γ, without the longitudinal shift, in cm⁻¹: 37* (×2), 44*, 51, 59* (×2), 81, 103* (×2), 104*, 113, 114, 139* (×2), 140* (×2), 151, 163*. Those marked * are infrared-active. The lowest one's kinetic energy is 44% Hg, 31% Te and 24% In, and the highest one's 73% In and 26% Te. With the field that a long polar wave brings, the highest frequency in any direction is 175 cm⁻¹."], "on_the_method": {"caveats": ["In revPBE, whose gaps are usually too narrow, the least direct gap is only 0.49 eV, so the index and the figures that follow from it may be too large."]}}, "run_times": {"this_calculation": ["Our DFT code, revPBE DFPT Γ-point phonons, permittivity and Born charges with their ground state (7 atoms, 147 k-points, 1,560-point non-uniform k-mesh for the field's response in a reduced basis): 4.8 min on 16 vCPUs (AMD EPYC)."]}}